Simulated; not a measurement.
{"material": "monolayer SnO on VTe₂", "family": "contacts to monolayer semiconductors", "design": {"channel": "SnO", "contact": "VTe2", "face": null}, "system": "monolayer SnO on VTe₂", "channel": "SnO", "contact": "VTe₂", "contact_structure": "1T", "contact_face": "(0001)", "method": "One unstrained sheet on a slab of the contact, relaxed in r²SCAN+rVV10 by our DFT code, with 0.1 eV of Gaussian smearing, from a structure that the learned potential PET-MAD had chosen and relaxed. The free sheet's HSE06 band edges, with spin–orbit shifts from r²SCAN in VASP, are placed by the electrostatic potential at the sheet's innermost atoms. The values are the cells' weighted mean.", "check_against_measurements": {"summary": "Against published spectra of 18 monolayers on clean conductors (such as those of Bruix et al.), hole barriers were 0.20 eV off (root mean square, and 0.64 at worst), and the change from one channel to another 0.13 eV off, while three monolayer transistors' electron barriers (Xing et al. and Liu et al.) were 0.16 to 0.63 eV under the calculated ones. The change from one contact to another is much less sure: in those spectra it was 0.23 eV off, no better than predicting no change (0.20), and in devices, mostly of thicker flakes that were calculated as one sheet, it was 0.34 eV off against 0.42, a gain that rests on one laboratory's series, with only 5 of 14 large calculated changes measured at half their size or more. One more measured contact gave no result, as its relaxation didn't settle. A later comparison, with one spectrum each of MoSSe, WSSe, PtTe₂, phosphorene, arsenene and PbI₂ (such as that of Sakano et al.), was worse: their hole barriers were 0.38 eV off (0.73 for phosphorene), and a change of channel 0.41 eV, against 0.73 for predicting none. Beyond those, only the dichalcogenides of Mo and W, PtSe₂, InSe and GaSe were compared. The other properties, the metallic compounds and most of the other contacts weren't.", "properties": {"electron barrier": {"bar": "missed, with an error of 0.23 eV in a change of contact in spectra, against 0.20 for predicting no change, though it met the bar in devices and, over all the spectra, for a change of channel", "least_change_taken_as_resolved": "0.45 eV"}, "hole barrier": {"bar": "missed, with an error of 0.23 eV in a change of contact in spectra, against 0.20 for predicting no change, though it met the bar in devices and, over all the spectra, for a change of channel", "least_change_taken_as_resolved": "0.45 eV"}}, "failed": {"a barrier's change between two contacts, against spectra": "an error in a change of 0.23 eV, against a bar of 0.40 and 0.20 for predicting no change, though it beat that against devices"}}, "limits": "This is an ideal, clean and static contact to an undoped sheet, unlike a metal that is evaporated straight onto one. The free sheet's edges are moved rigidly, which leaves out the contact's screening of the gap and the mixing of their states. Barriers read from transistors can be far lower. Only pure Fe, Co and Ni have spin, and no charge density wave is looked for, though a contact's free top layer can relax into one. The sheet can shift one thin slab's work function by up to about 0.3 eV.", "definitions": "The electron barrier is the sheet's conduction edge less the Fermi level, and the hole barrier the Fermi level less its valence edge. The spacing is between the two facing planes of atoms. The work of separation parts the two without letting either relax.", "free_sheet": {"structure": "litharge type", "lattice_A": [3.755, 3.755], "ionisation_energy_eV": 6.131, "electron_affinity_eV": 2.143}, "values": {"electron_barrier_eV": 2.51, "hole_barrier_eV": 1.478, "work_function_of_slab_underside_eV": 4.818, "vacuum_level_change_on_adding_sheet_eV": -0.136, "rigid_work_of_separation_J_per_m2": 0.226, "spacing_between_outer_planes_A": 3.794}, "cells": [{"contact_thickness": "2 layers", "contact_strains": [0.0184, -0.02], "area_A2": 211.49, "weight": 1, "values": {"electron_barrier_eV": 2.51, "hole_barrier_eV": 1.478, "work_function_of_slab_underside_eV": 4.818, "vacuum_level_change_on_adding_sheet_eV": -0.136, "rigid_work_of_separation_J_per_m2": 0.226, "spacing_between_outer_planes_A": 3.794}, "largest_force_eV_per_A": 0.027, "structure_from_learned_potential": {"cell_A": [[3.755, 15.019, 0.0], [-15.019, -3.755, 0.0], [0.0, 0.0, 30.633]], "symbols": ["Sn", "Sn", "O", "O", "Sn", "Sn", "O", "O", "Sn", "Sn", "O", "O", "Sn", "Sn", "O", "O", "Sn", "Sn", "O", "O", "Sn", "Sn", "O", "O", "Sn", "Sn", "O", "O", "Sn", "Sn", "O", "O", "Sn", "Sn", "O", "O", "Sn", "Sn", "O", "O", "Sn", "Sn", "O", "O", "Sn", "Sn", "O", "O", "Sn", "Sn", "O", "O", "Sn", "Sn", "O", "O", "Sn", "Sn", "O", "O", "Te", "Te", "Te", "Te", "Te", "Te", "Te", "Te", "Te", "Te", "Te", "Te", "Te", "Te", "Te", "Te", "Te", "Te", "Te", "V", "V", "V", "V", "V", "V", "V", "V", "V", "V", "V", "V", "V", "V", "V", "V", "V", "V", "V", "Te", "Te", "Te", "Te", "Te", "Te", "Te", "Te", "Te", "Te", "Te", "Te", "Te", "Te", "Te", "Te", "Te", "Te", "Te", "Te", "Te", "Te", "Te", "Te", "Te", "Te", "Te", "Te", "Te", "Te", "Te", "Te", "Te", "Te", "Te", "Te", "Te", "Te", "V", "V", "V", "V", "V", "V", "V", "V", "V", "V", "V", "V", "V", "V", "V", "V", "V", "V", "V", "Te", "Te", "Te", "Te", "Te", "Te", "Te", "Te", "Te", "Te", "Te", "Te", "Te", "Te", "Te", "Te", "Te", "Te", "Te"], "positions_A": [[-12.928, 8.504, 23.59], [-11.014, 10.322, 21.214], [-12.911, 10.352, 22.366], [-11.036, 8.479, 22.449], [-12.92, 12.242, 23.504], [-11.027, 14.114, 21.152], [-12.902, 14.11, 22.323], [-11.027, 12.23, 22.342], [-12.902, 15.96, 23.545], [-11.068, 17.914, 21.233], [-12.925, 17.88, 22.449], [-11.038, 16.0, 22.349], [-9.16, 8.477, 23.614], [-7.258, 10.33, 21.252], [-9.148, 10.344, 22.42], [-7.269, 8.473, 22.467], [-9.162, 12.256, 23.537], [-7.296, 14.117, 21.144], [-9.162, 14.122, 22.343], [-7.287, 12.246, 22.364], [-9.154, 15.997, 23.516], [-7.312, 17.927, 21.178], [-9.179, 17.903, 22.39], [-7.3, 16.02, 22.306], [-9.162, 19.758, 23.598], [-7.29, 21.641, 21.242], [-9.173, 21.64, 22.431], [-7.293, 19.77, 22.424], [-5.399, 8.478, 23.633], [-3.528, 10.359, 21.264], [-5.402, 10.366, 22.463], [-3.53, 8.49, 22.46], [-5.419, 12.29, 23.554], [-3.539, 14.11, 21.136], [-5.426, 14.135, 22.316], [-3.546, 12.27, 22.389], [-5.411, 16.01, 23.479], [-3.536, 17.908, 21.14], [-5.417, 17.896, 22.329], [-3.54, 16.011, 22.292], [-5.399, 19.732, 23.566], [-3.523, 21.637, 21.248], [-5.404, 21.628, 22.425], [-3.523, 19.746, 22.395], [-1.655, 8.496, 23.628], [0.214, 10.372, 21.253], [-1.665, 10.383, 22.455], [0.207, 8.509, 22.453], [-1.669, 12.292, 23.568], [0.238, 14.09, 21.163], [-1.661, 14.126, 22.318], [0.215, 12.256, 22.418], [-1.658, 16.003, 23.474], [0.241, 17.881, 21.137], [-1.648, 17.874, 22.304], [0.232, 15.994, 22.308], [-1.639, 19.705, 23.553], [0.221, 21.641, 21.256], [-1.644, 21.619, 22.449], [0.239, 19.732, 22.378], [-12.898, -0.955, 17.329], [-9.342, -1.561, 17.342], [-10.727, 1.785, 17.346], [-12.113, 5.151, 17.379], [-7.166, 1.201, 17.375], [-8.547, 4.571, 17.388], [-9.917, 7.942, 17.378], [-3.604, 0.632, 17.373], [-4.986, 3.997, 17.368], [-6.358, 7.36, 17.342], [-7.763, 10.717, 17.314], [-0.049, 0.052, 17.343], [-1.432, 3.403, 17.34], [-2.806, 6.758, 17.311], [-4.215, 10.105, 17.314], [0.741, 6.148, 17.315], [-0.658, 9.496, 17.341], [-2.029, 12.86, 17.37], [1.536, 12.277, 17.394], [-10.97, -0.248, 15.631], [-7.412, -0.836, 15.66], [-8.795, 2.522, 15.676], [-10.181, 5.88, 15.691], [-5.247, 1.931, 15.678], [-6.629, 5.287, 15.672], [-8.019, 8.648, 15.644], [-1.695, 1.341, 15.65], [-3.072, 4.692, 15.639], [-4.457, 8.057, 15.612], [-5.835, 11.425, 15.616], [-13.153, -3.004, 15.622], [0.488, 4.099, 15.622], [-0.892, 7.465, 15.61], [-2.274, 10.829, 15.641], [-12.349, 3.118, 15.644], [1.286, 10.233, 15.678], [-0.102, 13.592, 15.686], [-11.572, 9.242, 15.68], [-12.603, 1.077, 13.933], [-9.038, 0.486, 13.954], [-10.422, 3.845, 13.967], [-11.814, 7.196, 13.981], [-6.88, 3.243, 13.972], [-8.272, 6.594, 13.967], [-9.663, 9.955, 13.947], [-3.336, 2.646, 13.952], [-4.72, 6.002, 13.941], [-6.102, 9.371, 13.926], [-11.23, -2.283, 13.923], [0.221, 2.056, 13.93], [-1.154, 5.415, 13.924], [-2.53, 8.789, 13.923], [-3.903, 12.149, 13.939], [1.042, 8.2, 13.944], [-0.342, 11.554, 13.968], [-5.485, -0.113, 13.971], [1.812, 14.304, 13.969], [-12.846, -0.988, 10.41], [-9.288, -1.581, 10.41], [-10.672, 1.779, 10.41], [-12.055, 5.138, 10.41], [-7.114, 1.186, 10.41], [-8.498, 4.545, 10.41], [-9.881, 7.905, 10.41], [-3.557, 0.593, 10.41], [-4.941, 3.952, 10.41], [-6.324, 7.312, 10.41], [-7.707, 10.672, 10.41], [0.0, 0.0, 10.41], [-1.383, 3.36, 10.41], [-2.767, 6.719, 10.41], [-4.15, 10.079, 10.41], [0.79, 6.126, 10.41], [-0.593, 9.486, 10.41], [-1.976, 12.846, 10.41], [1.581, 12.253, 10.41], [-10.935, -0.264, 8.709], [-7.378, -0.856, 8.709], [-8.761, 2.503, 8.709], [-10.145, 5.863, 8.709], [-5.204, 1.91, 8.709], [-6.588, 5.27, 8.709], [-7.971, 8.63, 8.709], [-1.647, 1.318, 8.709], [-3.03, 4.677, 8.709], [-4.414, 8.037, 8.709], [-5.797, 11.396, 8.709], [-13.109, -3.03, 8.709], [0.527, 4.084, 8.709], [-0.856, 7.444, 8.709], [-2.24, 10.804, 8.709], [-12.319, 3.096, 8.709], [1.318, 10.211, 8.709], [-0.066, 13.57, 8.709], [-11.528, 9.222, 8.709], [-12.582, 1.054, 7.0], [-9.025, 0.461, 7.0], [-10.408, 3.821, 7.0], [-11.792, 7.18, 7.0], [-6.851, 3.228, 7.0], [-8.234, 6.588, 7.0], [-9.618, 9.947, 7.0], [-3.294, 2.635, 7.0], [-4.677, 5.995, 7.0], [-6.06, 9.354, 7.0], [-11.199, -2.306, 7.0], [0.264, 2.042, 7.0], [-1.12, 5.402, 7.0], [-2.503, 8.761, 7.0], [-3.887, 12.121, 7.0], [1.054, 8.168, 7.0], [-0.329, 11.528, 7.0], [-5.468, -0.132, 7.0], [1.844, 14.295, 7.0]]}, "structure_after_dft": {"cell_A": [[3.755, 15.019, 0.0], [-15.019, -3.755, 0.0], [0.0, 0.0, 30.633]], "symbols": ["Sn", "Sn", "O", "O", "Sn", "Sn", "O", "O", "Sn", "Sn", "O", "O", "Sn", "Sn", "O", "O", "Sn", "Sn", "O", "O", "Sn", "Sn", "O", "O", "Sn", "Sn", "O", "O", "Sn", "Sn", "O", "O", "Sn", "Sn", "O", "O", "Sn", "Sn", "O", "O", "Sn", "Sn", "O", "O", "Sn", "Sn", "O", "O", "Sn", "Sn", "O", "O", "Sn", "Sn", "O", "O", "Sn", "Sn", "O", "O", "Te", "Te", "Te", "Te", "Te", "Te", "Te", "Te", "Te", "Te", "Te", "Te", "Te", "Te", "Te", "Te", "Te", "Te", "Te", "V", "V", "V", "V", "V", "V", "V", "V", "V", "V", "V", "V", "V", "V", "V", "V", "V", "V", "V", "Te", "Te", "Te", "Te", "Te", "Te", "Te", "Te", "Te", "Te", "Te", "Te", "Te", "Te", "Te", "Te", "Te", "Te", "Te", "Te", "Te", "Te", "Te", "Te", "Te", "Te", "Te", "Te", "Te", "Te", "Te", "Te", "Te", "Te", "Te", "Te", "Te", "Te", "V", "V", "V", "V", "V", "V", "V", "V", "V", "V", "V", "V", "V", "V", "V", "V", "V", "V", "V", "Te", "Te", "Te", "Te", "Te", "Te", "Te", "Te", "Te", "Te", "Te", "Te", "Te", "Te", "Te", "Te", "Te", "Te", "Te"], "positions_A": [[-12.894, 8.489, 23.477], [-10.857, 10.164, 21.098], [-12.785, 10.224, 22.158], [-10.913, 8.355, 22.413], [-12.749, 12.079, 23.396], [-10.957, 14.056, 21.056], [-12.734, 13.95, 22.282], [-10.858, 12.069, 22.159], [-12.817, 15.889, 23.458], [-11.196, 18.026, 21.154], [-12.95, 17.897, 22.488], [-11.067, 16.029, 22.132], [-9.006, 8.331, 23.5], [-7.162, 10.256, 21.158], [-8.978, 10.186, 22.344], [-7.097, 8.313, 22.308], [-9.089, 12.18, 23.412], [-7.398, 14.225, 21.058], [-9.186, 14.146, 22.347], [-7.306, 12.264, 22.135], [-9.271, 16.101, 23.412], [-7.451, 18.07, 21.099], [-9.361, 18.078, 22.313], [-7.478, 16.195, 22.191], [-9.304, 19.902, 23.499], [-7.266, 21.61, 21.151], [-9.252, 21.724, 22.223], [-7.373, 19.851, 22.431], [-5.329, 8.416, 23.552], [-3.632, 10.471, 21.202], [-5.424, 10.394, 22.491], [-3.555, 8.515, 22.268], [-5.544, 12.391, 23.465], [-3.675, 14.254, 21.08], [-5.604, 14.311, 22.261], [-3.72, 12.445, 22.294], [-5.56, 16.155, 23.401], [-3.517, 17.885, 21.09], [-5.501, 17.984, 22.146], [-3.621, 16.093, 22.334], [-5.392, 19.715, 23.48], [-3.358, 21.462, 21.18], [-5.28, 21.501, 22.238], [-3.405, 19.61, 22.419], [-1.765, 8.599, 23.551], [0.069, 10.524, 21.178], [-1.838, 10.562, 22.41], [0.025, 8.684, 22.337], [-1.799, 12.439, 23.493], [0.247, 14.072, 21.089], [-1.738, 14.211, 22.142], [0.14, 12.351, 22.432], [-1.633, 15.98, 23.404], [0.384, 17.73, 21.075], [-1.53, 17.749, 22.15], [0.353, 15.869, 22.318], [-1.487, 19.547, 23.489], [0.29, 21.569, 21.201], [-1.479, 21.455, 22.441], [0.401, 19.573, 22.254], [-12.939, -0.95, 17.29], [-9.376, -1.558, 17.328], [-10.749, 1.784, 17.333], [-12.148, 5.17, 17.365], [-7.202, 1.211, 17.36], [-8.595, 4.599, 17.384], [-9.96, 7.967, 17.363], [-3.658, 0.648, 17.356], [-5.037, 4.016, 17.361], [-6.404, 7.381, 17.311], [-7.82, 10.737, 17.279], [-0.109, 0.073, 17.324], [-1.48, 3.419, 17.313], [-2.843, 6.767, 17.27], [-4.252, 10.112, 17.275], [0.718, 6.14, 17.286], [-0.685, 9.503, 17.32], [-2.06, 12.873, 17.376], [1.501, 12.296, 17.391], [-10.981, -0.253, 15.591], [-7.421, -0.834, 15.63], [-8.813, 2.55, 15.651], [-10.224, 5.916, 15.657], [-5.302, 1.957, 15.646], [-6.693, 5.305, 15.642], [-8.074, 8.665, 15.603], [-1.774, 1.359, 15.615], [-3.138, 4.691, 15.6], [-4.492, 8.061, 15.568], [-5.879, 11.442, 15.579], [-13.232, -2.992, 15.578], [0.448, 4.087, 15.573], [-0.892, 7.47, 15.578], [-2.284, 10.858, 15.615], [-12.341, 3.132, 15.62], [1.269, 10.27, 15.647], [-0.13, 13.605, 15.656], [-11.621, 9.261, 15.646], [-12.621, 1.083, 13.918], [-9.054, 0.496, 13.937], [-10.44, 3.86, 13.942], [-11.844, 7.214, 13.943], [-6.916, 3.26, 13.938], [-8.31, 6.608, 13.931], [-9.708, 9.966, 13.911], [-3.387, 2.655, 13.912], [-4.762, 6.006, 13.91], [-6.137, 9.38, 13.9], [-11.268, -2.28, 13.893], [0.167, 2.059, 13.889], [-1.188, 5.419, 13.904], [-2.545, 8.798, 13.911], [-3.926, 12.155, 13.918], [1.034, 8.21, 13.929], [-0.364, 11.566, 13.938], [-5.515, -0.102, 13.946], [1.77, 14.317, 13.936], [-12.846, -0.988, 10.53], [-9.288, -1.581, 10.53], [-10.672, 1.779, 10.53], [-12.055, 5.138, 10.53], [-7.114, 1.186, 10.53], [-8.498, 4.545, 10.53], [-9.881, 7.905, 10.53], [-3.557, 0.593, 10.53], [-4.941, 3.952, 10.53], [-6.324, 7.312, 10.53], [-7.707, 10.672, 10.53], [0.0, 0.0, 10.53], [-1.383, 3.36, 10.53], [-2.767, 6.719, 10.53], [-4.15, 10.079, 10.53], [0.79, 6.126, 10.53], [-0.593, 9.486, 10.53], [-1.976, 12.846, 10.53], [1.581, 12.253, 10.53], [-10.935, -0.264, 8.837], [-7.378, -0.856, 8.837], [-8.761, 2.503, 8.837], [-10.145, 5.863, 8.837], [-5.204, 1.91, 8.837], [-6.588, 5.27, 8.837], [-7.971, 8.63, 8.837], [-1.647, 1.318, 8.837], [-3.03, 4.677, 8.837], [-4.414, 8.037, 8.837], [-5.797, 11.396, 8.837], [-13.109, -3.03, 8.837], [0.527, 4.084, 8.837], [-0.856, 7.444, 8.837], [-2.24, 10.804, 8.837], [-12.319, 3.096, 8.837], [1.318, 10.211, 8.837], [-0.066, 13.57, 8.837], [-11.528, 9.222, 8.837], [-12.582, 1.054, 7.118], [-9.025, 0.461, 7.118], [-10.408, 3.821, 7.118], [-11.792, 7.18, 7.118], [-6.851, 3.228, 7.118], [-8.234, 6.588, 7.118], [-9.618, 9.947, 7.118], [-3.294, 2.635, 7.118], [-4.677, 5.995, 7.118], [-6.06, 9.354, 7.118], [-11.199, -2.306, 7.118], [0.264, 2.042, 7.118], [-1.12, 5.402, 7.118], [-2.503, 8.761, 7.118], [-3.887, 12.121, 7.118], [1.054, 8.168, 7.118], [-0.329, 11.528, 7.118], [-5.468, -0.132, 7.118], [1.844, 14.295, 7.118]]}}], "run_times": ["starting structure from the learned potential PET-MAD (174 atoms): 57 s on 16 vCPUs (AMD EPYC).", "r²SCAN+rVV10 relaxation in our DFT code (174 atoms): 5,013 s on 60 vCPUs (Intel Xeon).", "r²SCAN+rVV10 single point in our DFT code (174 atoms): 259 s on 60 vCPUs (AMD EPYC).", "r²SCAN+rVV10 single points on the whole and its two parts in our DFT code (174 atoms): 325 s on 60 vCPUs (AMD EPYC)."]}